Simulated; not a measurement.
{"formula": "HgIn2Te4", "space_group": "I-4", "property": "relaxed structure and ground state", "method": {"name": "B3LYP", "program": "dft", "in_general": "The crystal is relaxed with density functional theory in a plane-wave PAW code, using B3LYP, a hybrid functional that was fitted to molecules, with a fifth of exact exchange, with spin. DFT starts from a learned potential's guess (PET-MAD or PET-OMat) where that lies near the starting structure, and from the starting structure too where the guess goes far. A few collinear magnetic orders are tried wherever a moment survives, and the relaxation keeps the starting symmetry unless such an order lowers it. All this is at 0 K, for perfectly ordered crystals, without zero-point energy, spin–orbit coupling, a Hubbard U or long-range dispersion forces. Here r²SCAN relaxes each crystal first and searches its magnetic orders. B3LYP then relaxes it again on a coarser k-mesh, and its energy is corrected to the usual mesh by the change that r²SCAN shows between the two. In HSE06, where we tested it, that leaves an error of about 2 meV per atom in an insulator, and up to 20 in a metal. Where both functionals give a crystal no moments and a gap of over 0.15 eV, and r²SCAN shows that the coarser mesh displaces its structure, that is corrected in the same way.", "caveats": ["Spin–orbit coupling, which is left out, may narrow this gap. In our tests on 257 tellurides, pooled over methods from PBE and r²SCAN to hybrids and G₀W₀, it took 0.2 eV off the gap in the median, and up to 0.6.", "Two orderings of Hg and In have been reported. This is the one in I-4, and the one in I-42m is calculated apart."]}, "values": {"volume_Å3_per_atom": 39.12, "density_g_per_cm3": 5.7, "formation_energy_eV_per_atom": -0.416, "band_gap_eV": 1.42, "least_direct_gap_eV": 1.42, "magnetic_order": "none"}, "structure": {"cell": {"a": 6.528, "c": 12.852}, "sites": [["Hg", "2a", 0, 0, 0], ["In", "2b", 0, 0, 0.5], ["In", "2c", 0, 0.5, 0.25], ["Te", "8g", 0.232, 0.2601, 0.6342]], "relaxed_in": "B3LYP", "starting_structure": "a measured one from the Crystallography Open Database", "before_relaxation": {"space_group": "I-4", "cell": {"a": 6.186, "c": 12.37}, "sites": [["Hg", "2a", 0, 0, 0], ["In", "2b", 0, 0, 0.5], ["In", "2c", 0, 0.5, 0.25], ["Te", "8g", 0.23, 0.27, 0.635]]}}, "measured": ["Measured at an unlisted temperature: a = 6.186 Å and c = 12.370 Å (Hahn et al., Zeitschrift für anorganische und allgemeine Chemie 279, 241, 1955; COD 1537380). The relaxed volume is 15.7% larger. In the measured cell, the relaxed fractional coordinates put every atom within 0.07 Å of its measured place."], "notes_on_the_results": {"notes": ["Relaxed HgIn₂Te₄: space group I-4, 7 atoms in the primitive cell, 39.12 Å³ per atom, 5.70 g/cm³", "Neighbours: Hg has 4 Te at 2.91 Å [HgTe₄ tetrahedron]. In1 has 4 Te at 2.86 Å [InTe₄ tetrahedron]. In2 has 4 Te at 2.86 Å [InTe₄ tetrahedron, angles 106 to 117°]. Te has 2 In at 2.86 Å and 1 Hg at 2.91 Å.", "Formation energy: −0.416 eV per atom, from solid Hg (space group R-3m), tetragonal In (space group I4/mmm) and trigonal Te (space group P3_121).", "Magnetism: no moments.", "r²SCAN had relaxed the crystal to 36.26 Å³ per atom.", "Band gap (B3LYP): 1.42 eV, direct, at Γ. Spin–orbit coupling, which is left out, may narrow this gap. In our tests on 257 tellurides, pooled over methods from PBE and r²SCAN to hybrids and G₀W₀, it took 0.2 eV off the gap in the median, and up to 0.6. On this structure r²SCAN's gap is 0.87 eV, and direct."]}, "run_times": {"this_calculation": ["r²SCAN single point, 4 runs (7 atoms): from 12 s (32 k-points) to 23 s (128 k-points) on 4 vCPUs, summing to 75 s.", "r²SCAN relaxation, 2 runs (7 atoms): 13 s (144 k-points, 2 steps) and 25 s (75 k-points, 6 steps) on 4 vCPUs.", "B3LYP relaxation (7 atoms, 32 k-points, 6 steps): 38 s on 16 vCPUs (AMD EPYC).", "r²SCAN single point with band energies, 2 runs (7 atoms, 75 k-points): 15 s (bands at 3 k-points) and 43 s (bands at 80 k-points) on 4 vCPUs (AMD EPYC).", "B3LYP single point (7 atoms, 4×4×4 k-mesh): 27 s on 16 vCPUs (Intel Xeon).", "Together these used 29 vCPU-minutes."]}}